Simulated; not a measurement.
{"formula": "Pb2ZrTiO6", "space_group": "P4mm", "property": "point defect", "of": {"defect": "F on O's site", "site": ["O", "1b", 0.5, 0.5, 0.8516]}, "method": {"name": "r²SCAN supercell at one k-point, searched from several starting structures in PBEsol, corrected for its size, and set against HSE06's band edges", "program": "VASP 6.6.1, with our DFT code for the band edges and the permittivity, and pydefect 0.10.1 for the correction", "known_error": "Twenty donors' levels were 0.15 eV from measured ones on average, but the seven deeper than 0.1 eV were 0.4 off and the worst 1.4; formation energies were 0.5 eV off for Schottky and Frenkel pairs, nearly all in halides, and a like calculation of neutral oxygen vacancies was 0.8 eV off."}, "notes": ["Charges from +1 to −1 were calculated, in a supercell of 80 atoms whose images lie 11.3 Å apart. There, at one mean-value k-point, away from Γ, VASP relaxed nine defect structures with PBEsol, and then, with r²SCAN, the best at each charge that the defect held. A relaxation stops, often at its first step in the second functional, once it is predicted to gain under 4 meV more in the first or 8 meV in the second, and that gain is counted. One that runs out of steps may have up to 50 meV left. The size correction (after Kumagai and Oba) uses a static permittivity of 20 to 161 by axis. Of three sites it is on the one that is lowest at a charge of +1, by 0.04 and 0.32 eV in PBEsol. Its other charges were started only there, and on another site its levels may differ.", "Only the nearest neighbours are listed, so longer bonds may be left out. In such a compound of Pb and Ti, HSE06's gap may be too wide as well as too narrow, and the levels' depths err with it. The edges' error also passes into the formation energies of charged states, and of those with a shallow or localised carrier.", "The remaining notes are on the crystal's structure and ground state.", "The gap in r²SCAN is typically 20 to 30% too narrow, by our tests.", "With spin–orbit coupling a gap in r²SCAN is usually too narrow, so it needn't be nearer the real one than the gap without."], "caution": "Some of these results are doubtful; see the notes after them.", "structure": {"cell": {"a": 5.646, "c": 4.324}, "sites": [["Pb", "2c", 0.5, 0, 0], ["Zr", "1a", 0, 0, 0.4384], ["Ti", "1b", 0.5, 0.5, 0.4486], ["O", "1a", 0, 0, 0.8948], ["O", "1b", 0.5, 0.5, 0.8516], ["O", "4d", 0.2584, 0.2584, 0.3537]], "relaxed_in": "r²SCAN", "starting_structure": "a calculated one from the Materials Project"}, "values": {"host_band_gap_eV": 3.47, "stable_charges": [1, 0], "further_charges_may_be_stable": true, "transition_levels": [{"charges": "+1/0", "above_valence_band_eV": 2.78, "below_conduction_band_eV": 0.7, "kind": "electron localised at the defect"}], "formation_energy_with_fermi_level_at_valence_band_top_eV": {"+1": -1.95, "0": 0.82}, "formation_energy_with_fermi_level_in_mid_gap_eV": -0.22, "growth_for_these_energies": {"favours_the_defect": "most", "chemical_potentials_from_elements_at_0_K_eV": {"F": -3.87, "O": -2.5}, "in_equilibrium_with": ["the phases into which the crystal would decompose, in its place", "elemental Pb", "solid ZrO₂ from the Materials Project", "solid PbTiO₃ from the Materials Project", "solid Pb₂OF₂ from the Materials Project"]}, "unpaired_electrons": {"+1": 0, "0": 1}, "capture_of_a_carrier": {"charge_before": 0, "captures": "hole", "zero_phonon_line_eV": 2.78, "relaxation_energy_eV": 0.8, "mean_phonon_energy_meV": 81, "huang_rhys_factor": 9.9, "classical_barrier_to_nonradiative_capture_eV": 1.22, "emission_peak_if_radiative_eV": 1.98, "emission_width_at_300_K_eV": 0.62}}, "ground_state": {"method": "r²SCAN", "program": "our DFT code", "energy_above_hull_meV_per_atom": 21, "magnetic_order": "none"}, "notes_on_the_results": {"notes": ["Aligned by the mean electrostatic potential, HSE06's valence-band top lies 0.41 eV below r²SCAN's, and its conduction-band bottom 0.27 eV above r²SCAN's, whose gap is 2.79 eV with the supercell's settings. These values leave out spin–orbit coupling, which narrows the ground state's gap by 0.18 eV. Unless it is said below, a deep level stays put while those edges move, so its depth changes by that edge's shift.", "At the level (+1/0) the electron is localised on a single Ti (one with 1 F and 5 O neighbours). Its energy is taken from the orbital that it fills, in the distorted cell with that orbital empty, since r²SCAN would spread it out, and moves with the conduction-band bottom from r²SCAN to HSE06. It isn't known whether the defect can turn negative, since no starting structure put a second electron into the first one's distortion.", "At a charge of +1, it has 1 Ti at 1.95 Å, where O had 1 Ti at 1.74 Å. At a charge of 0 the defect has the localised electron. 85% of its orbital is on one Ti. The Ti's 5 bonds to O, of 1.94 to 2.06 Å, lengthen by between 0.02 and 0.10 Å, and its bond to F, of 1.95 Å, lengthens by 0.09 Å.", "These energies put the crystal 21 meV per atom above its competing phases of other formulas, which is within the functional's error, so it is taken as level with them, which narrows the chemical potentials' range or fixes them.", "At a charge of 0 the defect can capture a hole from the valence-band top, which frees 2.78 eV. The atoms then move, by 2.9 amu^½ Å in mass-weighted distance, and give 0.80 eV to phonons, so the emission peaks at 1.98 eV. Of that relaxation, 0.30 eV is the correction for the cell's size, mostly for the ions' polarisation beyond it. The motion and its forces are only those within the cell. By the forces that set off that motion, the phonons' mean energy is 81 meV, and so the Huang–Rhys factor is 9.9. That makes the band 0.60 eV wide at half its height in the cold, and 0.62 eV at 300 K. The two states' parabolas cross 1.2 eV up, which is the classical barrier to capture without light. Any error in HSE06's gap passes into these energies. Stiff modes rule the phonons' mean energy, so the Huang–Rhys factor is a lower bound. In our tests in GaN, this method's emission peaks were 0.15 to 0.9 eV too low.", "At a charge of −1 the extra electrons spread widely from each of the search's usual starting structures that settled in PBEsol, whose conduction band lies too low. So three distorted starting structures were relaxed again at a k-point where that band lies 0.40 eV higher. None gave a settled structure with those electrons localised in the gap. A DX centre isn't ruled out.", "By this method an electron also traps itself in the perfect crystal, by 0.32 eV, so no more than the rest of its depth binds it to the defect.", "F₂ and O₂ are taken as no richer than at 1000 K and 1 bar, and all else is at 0 K. With the Fermi level less than 1.95 eV above the valence-band top its energy is below zero, so it would form until it had pushed the Fermi level back."]}, "run_times": {"this_property": ["Our DFT code, r²SCAN single point (10 atoms, 72 k-points): 4 s on 4 vCPUs (AMD EPYC 9R45).", "Our DFT code, HSE06 single point with band energies (10 atoms, 64 k-points, bands at 2 k-points): 24 s on 16 vCPUs (Intel Xeon 6975P-C).", "Our DFT code, r²SCAN single point with band energies (10 atoms, 175 k-points, bands at 4 k-points): 6 s on 4 vCPUs (AMD EPYC).", "Our DFT code, r²SCAN DFPT Γ-point phonons, permittivity and Born charges with their ground state (10 atoms, 72 k-points, further k-points of its own for the field's response): 61 s on 4 vCPUs (Intel Xeon 6975P-C).", "Our DFT code, r²SCAN DFPT Γ-point phonons with their ground state (10 atoms, 250 k-points): 62 s on 4 vCPUs (Intel Xeon 6975P-C).", "pydefect, finite-size charge corrections, 12 runs: 2 to 4 s each on 4 vCPUs (AMD EPYC), summing to 32 s.", "Its runs, timed or not, include those on the perfect crystal, and any on an element, but not those behind its hull of competing phases."]}}